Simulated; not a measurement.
{"formula": "MgSb4Te7", "space_group": "P-3m1", "property": "relaxed structure and formation energy", "method": {"name": "r²SCAN+rVV10", "program": "dft", "known_error": "On layered crystals in our tests, it missed measured formation enthalpies by 0.08 eV per atom and volumes by 1.9% on average. Its competing phases and elements may have used any of our builds. Put on one zero, their energies agreed within 0.13 meV per atom in nine of ten, but about one magnetic run in fifty ended in another state."}, "notes": ["A learned potential took the relaxation's first steps, and DFT finished it. No distortion of lower symmetry was looked for, except any that an order of spins or orbitals brings, so the crystal may be unstable against one.", "A label such as Sb1 counts that element's sites, in the structure's order.", "The formation energy is relative to hcp Mg, rhombohedral Sb and trigonal Te.", "Our list of phases has no other structure of this formula, so none was compared.", "Without spin–orbit coupling, a narrow gap in r²SCAN+rVV10 of a compound of Sb, Te, Hg or Tl can be too wide as well as too narrow.", "With spin–orbit coupling a gap in r²SCAN+rVV10 is usually too narrow, so it needn't be nearer the real one than the gap without."], "caution": "Some of these results are doubtful; see the notes after them.", "structure": {"cell": {"a": 4.283, "c": 24.042}, "sites": [["Mg", "1a", 0, 0, 0], ["Sb", "2d", "1/3", "2/3", 0.1529], ["Sb", "2d", "1/3", "2/3", 0.4178], ["Te", "1b", 0, 0, 0.5], ["Te", "2c", 0, 0, 0.2222], ["Te", "2d", "1/3", "2/3", 0.6527], ["Te", "2d", "1/3", "2/3", 0.9318]], "relaxed_in": "r²SCAN+rVV10", "before_relaxation": {"source": "a calculated one, made by putting other elements into a structure from the Materials Project or the Crystallography Open Database and relaxing it with the learned potential PET-OMat", "space_group": "P-3m1", "cell": {"a": 4.353, "c": 24.676}, "sites": [["Mg", "1a", 0, 0, 0], ["Sb", "2d", "1/3", "2/3", 0.1476], ["Sb", "2d", "1/3", "2/3", 0.4207], ["Te", "1b", 0, 0, 0.5], ["Te", "2c", 0, 0, 0.214], ["Te", "2d", "1/3", "2/3", 0.6468], ["Te", "2d", "1/3", "2/3", 0.9343]]}}, "values": {"formation_energy_eV_per_atom": -0.273, "energy_above_hull_meV_per_atom": 10, "cohesive_energy_eV_per_atom": 2.82, "band_gap_eV": 0.43, "gap_is_direct": true, "least_direct_gap_eV": 0.43, "density_g_per_cm3": 6.11, "volume_Å3_per_atom": 31.83, "magnetic_order": "none", "formation_energy_with_spin_orbit_eV_per_atom": -0.264, "band_gap_with_spin_orbit_eV": 0.0, "states_at_fermi_level_with_spin_orbit_per_eV_per_atom": null, "dimensions_of_bonding": 2, "is_polar": false, "nearest_neighbours_Å": {"Mg–Te": 2.97, "Sb–Te": 2.98}, "neighbours": {"Mg": "6 Te at 2.97 Å [MgTe₆ octahedron]", "Sb1 and Sb2": "6 Te at 2.98 to 3.20 Å [SbTe₆ octahedron, angles 84 to 92°]", "Te1": "6 Sb at 3.16 Å", "Te2 and Te3": "3 Sb at 2.98 to 3.00 Å", "Te4": "3 Mg at 2.97 Å and 3 Sb at 3.20 Å"}, "lowest_mixture_of_other_formulas": [{"formula": "Sb2Te3", "space_group": "R-3m", "share_of_atoms": 0.833, "formation_energy_eV_per_atom": -0.134, "structure_is_from": "the Materials Project"}, {"formula": "MgTe", "space_group": "P6_3mc", "share_of_atoms": 0.167, "formation_energy_eV_per_atom": -1.029, "structure_is_from": "the Materials Project"}], "energy_above_that_mixture_meV_per_atom": 10}, "notes_on_the_results": {"notes": ["The values with spin–orbit coupling rest on a further run, with no atom moved. All the others leave it out. Its states at the Fermi level have no value with spin–orbit coupling, since the mesh of k-points doesn't resolve so few.", "The hull is built from a list of measured and predicted phases of these elements, in the same method. Most of those were relaxed by a learned potential and then loosely by DFT, which in a few left the potential's cell as it was. Where a further search of such a phase's structure and magnetic order ended lower and lowers the hull, that result counts.", "With a gap as narrow as this crystal's, r²SCAN+rVV10 can put the wrong valley lowest, as it does in Ge.", "Through its 6 Te, Mg shares edges with 6 Mg and 6 Sb, and corners with 6 Sb. Through its 6 Te, Sb1 shares edges with 3 Mg and 6 Sb, and corners with 3 Mg. Through its 6 Te, Sb2 shares edges with 9 Sb, and corners with 3 Sb (Sb–Te–Sb 180°).", "The strongest bonds, judged by their lengths, form layers, and the shortest contact between those is Te–Te at 3.89 Å.", "The relaxed crystal is itself among the listed phases, one from Alexandria.", "No moments survive from a start with parallel spins.", "The band gap is direct, at Γ.", "With spin–orbit coupling it has no gap, as the valence and conduction bands touch."]}, "run_times": {"relaxation_and_ground_state": ["The learned potential PET-MAD, first guess at the structure, which DFT may not use (12 atoms): 14 s on 4 vCPUs (AMD EPYC).", "r²SCAN+rVV10 single point, 2 runs (12 atoms): 8 s (36 k-points) and 13 s (27 k-points, spin-polarised) on 4 vCPUs (AMD EPYC).", "r²SCAN+rVV10 relaxation, 2 runs (12 atoms): 15 s (144 k-points, 5 steps) and 17 s (98 k-points, 6 steps) on 16 vCPUs (AMD EPYC).", "r²SCAN+rVV10 single point with band energies, 2 runs (12 atoms, 144 k-points): 11 s (bands at 14 k-points) and 20 s (bands at 71 k-points) on 16 vCPUs (AMD EPYC).", "r²SCAN+rVV10+SOC single point with band energies (12 atoms, 36 k-points, bands at 9 k-points): 17 s on 16 vCPUs (AMD EPYC).", "r²SCAN+rVV10+SOC single point with density of states (12 atoms, 98 k-points, 784-point k-mesh for the density of states): 4.7 min on 16 vCPUs (AMD EPYC).", "Together these used 99 vCPU-minutes."]}}